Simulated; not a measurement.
{"formula": "Ni3CoSe8", "space_group": "C2/m", "property": "optical response and colour of a metal", "method": {"name": "r²SCAN+rVV10", "program": "dft", "known_error": "In our tests on 21 metals, its reflectance near 633 nm missed the measured one by 4 percentage points in the median, but by 19 to 28 in copper, TiN and AuAl₂, and in an earlier test by 38 in VN."}, "notes": ["The spectrum is that of independent particles, without local fields or spin–orbit coupling. The free electrons' damping isn't calculated, but taken as 0.1 eV. The transitions between bands are smeared by 0.1 eV, and their lifetimes, which would smooth peaks and dips, are left out.", "A reflectance is a flat surface's at normal incidence, and the colour is that of its mirror reflection in daylight. They and ε are means over polarisations. The film is free-standing and has that mean ε, and the sunlight is AM1.5G. The sphere is far smaller than the wavelength, and a value for a range is a mean over photon energy.", "Local fields would change ε most for light polarised perpendicular to its layers.", "The lowest plasmon is taken as the first energy at which ε₁ rises through zero with an ε₂ under 2, or under 5 if that zero is sharp. The strongest peak of energy loss can lie far higher. Over 8 eV ε₁ often grazes zero, so the plasmon can be many eV wide, and another zero could have counted. Its energy hasn't been tested against measurement."], "structure": {"cell": {"a": 12.252, "b": 7.072, "c": 5.007, "beta": 90.22}, "sites": [["Ni", "2a", 0, 0, 0], ["Ni", "4e", 0.25, 0.25, 0], ["Co", "2b", 0, 0.5, 0], ["Se", "4i", 0.1671, 0, 0.2362], ["Se", "4i", 0.3349, 0, 0.7567], ["Se", "8j", 0.0819, 0.253, 0.7566]], "relaxed_in": "r²SCAN+rVV10", "starting_structure": "a calculated one from the Alexandria database"}, "values": {"unscreened_plasma_energy_of_free_electrons_eV": 3.21, "least_unscreened_plasma_energy_over_polarisations_eV": 2.84, "polarisation_of_plasmon_and_onset": "in the direction in which the crystal conducts best", "lowest_plasmon_eV": 21.18, "interband_onset_eV": null, "reflectance_percent": {"450 nm": 58, "550 nm": 57, "633 nm": 58, "650 nm": 58}, "permittivity_at_633_nm": {"ε1": -2.7, "ε2": 23}, "interband_ε2": {"0.5 eV": 41, "0.75 eV": 34, "1 eV": 29, "1.25 eV": 30, "1.5 eV": 30, "2 eV": 22, "3 eV": 9.8, "5 eV": 6.3}, "plasmonic_quality_−ε1/ε2_at_633_nm": 0.12, "colour_CIELAB": {"L*": 81, "a*": 0, "b*": 1, "C*": 1}, "sunlight_absorbed_by_an_opaque_piece_percent": 42, "daylight_through_a_10_nm_film_percent": 22, "width_of_hyperbolic_range_eV": 0.0, "absorption_of_a_small_sphere_in_water_um2_per_um3": {"400 to 700 nm": 17, "700 to 1350 nm": 4.5}, "mean_interband_ε2_from_800_to_2500_nm": 31}, "ground_state": {"method": "r²SCAN+rVV10", "program": "dft", "energy_above_hull_meV_per_atom": 1, "magnetic_order": "none"}, "notes_on_the_results": {"notes": ["The free electrons' plasma energy is 3.21 eV (3.4 perpendicular to the bc plane, 3.3 along b and 2.8 along c). The plasmon is given for light polarised in the direction in which the crystal conducts best. That polarisation's ε₁ first rises through zero at 0.68 eV, but with an ε₂ of 43 that is too damped to count as a plasmon. The lowest zero that is sharp, or has little loss, is the plasmon at 21.18 eV.", "For light polarised in the direction in which the crystal conducts best, the ε₂ of the transitions between bands is already over 1 at 0.3 eV, the lowest energy that is looked at, so no onset is given. A clear window, in which it stays under 1 just above the plasmon, is looked for only where the plasmon lies under 5 eV.", "At 633 nm, by axis, ε is −6.1 + 23i along a, −5.8 + 23i along b and 3.7 + 21i along c. Depending on the polarisation, the reflectance runs from 52 to 61%, a contrast of 10 points by the unrounded values.", "The absorption of a small sphere of it in water has no strong, clear peak between 0.5 and 5 eV, but rises to 77 μm² per μm³ by 5 eV. The sphere's plasmon needs ε₁ near −3.5 and a small ε₂.", "From 5.55 eV to 6.70 eV, ε₁ is negative for one polarisation and positive for another, and that is the widest of several such stretches. But to count as hyperbolic it has to be larger in size than ε₂ in both, and no such range is 0.05 eV wide. Within that stretch it comes nearest at 6.16 eV, where ε is −1.2 + 2.7i along c and 1.2 + 2.6i along a.", "The remaining notes are on the crystal's structure and ground state.", "The crystal's structure is within 0.1 Å of space group P-3m1."]}, "run_times": {"this_property": ["r²SCAN+rVV10 single point with independent-particle optics (12 atoms, 280 k-points, 140-point k-mesh for the optics, 184 bands, k·p interpolation between the k-points): 37 s on 16 vCPUs (AMD EPYC)."]}}